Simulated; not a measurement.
{"material": "Fm-3m Co(100) on Fm-3m HfN(100)", "family": "joints between two conductors", "design": {"substrate": "HfN", "film": "Co Fm-3m", "fit": 1}, "method": "One abrupt interface between two stoichiometric slabs in vacuum, at 0 K, with the film strained to the substrate. Indices are on the axes of each space group's standard setting. Each crystal was relaxed beforehand in r²SCAN+rVV10 in VASP. The learned potential PET-MAD ranked its faces and endings, and with D3 chose the arrangement, and but for magnetic metals and some other magnets set the film's thinning and inner displacements and each slab's far face, which DFT holds as they are. r²SCAN+rVV10 in our DFT code (PAW, 480 eV, dipole correction) relaxed up to 6 Å on each side of the interface, and the same atoms of each slab alone, for up to three pairs of endings. The values are those of the pair with the highest work of separation less the cost of its two cuts, which is the potential's less what the bare slabs gain in DFT.", "check_against_measurements": {"summary": "The works were compared with published values for 30 pairs. The 6 pairs of solid elements, whose values rest on estimated surface energies, were 0.27 J/m² off (root mean square), but the 24 of a metal on a carbide, nitride or boride, mostly measured as liquid drops and then raised by 28% (the median by which the solid metals' calculated surface energies exceed their liquids' measured surface tensions), were 1.3 J/m² too high on average, and their differences hardly beat predicting none (1.15 against 1.26 J/m²). The work functions of 41 faces, nearly all of elements, were 0.31 eV off, and 0.11 eV too low on average. Works between other compounds, and the distance, are unchecked. About a fifth of the library was added after this comparison: most of its magnets, ordered alloys and semimetals, every crystal of over 24 atoms, and those with Pr, Nd or a noble gas.", "properties": {"work of separation": {"bar": "missed, with an error in a change of 1.18 J/m², against a bar of 0.45 and 1.44 for predicting no change", "least_change_taken_as_resolved": "1.45 J/m²"}, "contact potential": {"bar": "missed, with an error in a change of 0.41 eV, against a bar of 0.30 and 0.82 for predicting no change", "least_change_taken_as_resolved": "0.45 eV"}}}, "warnings": ["Nothing tests how far the two crystals would react in time, or whether this interface could be grown. Other faces, endings or oxygen contents can give very different values."], "substrate": {"formula": "HfN", "space_group": "Fm-3m", "lattice_lengths_A": [4.514, 4.514, 4.514], "face": "(100)", "cells_in_the_ending": 1, "outer_planes_before_relaxing": "HfN, HfN at 2.3 Å", "on_the_relaxed_bare_face": "each element's outermost atom lies at a depth of 0.0 Å for N and 0.1 Å for Hf", "bare_work_function_eV": 2.2}, "film": {"formula": "Co", "space_group": "Fm-3m", "lattice_lengths_A": [3.502, 3.502, 3.502], "face": "(100)", "cells_in_the_ending": 1, "outer_planes_before_relaxing": "Co, Co at 1.8 Å", "note": "The lattice lengths are the unstrained crystal's, and the bare levels the strained film's.", "bare_work_function_eV": 4.38}, "fit": "8 cells of Co(100) on 5 of HfN(100), with [010] along [01-3], in 50.9 Å² and 116 atoms; the film is strained by +1.9% and +1.9% in the plane and −2.1% along its normal", "values": {"work_of_separation_J_per_m2": 3.01, "shortest_distance_across_A": 2.13, "contact_potential_eV": 2.18}, "standard_errors": {}, "definitions": {"work_of_separation_J_per_m2": "The energy to part the interface into two relaxed slabs, with the film still strained.", "shortest_distance_across_A": "The shortest distance between an atom of the substrate and one of the film.", "contact_potential_eV": "The film's work function less the substrate's, on the bare faces that join."}, "search": ["the learned potential PET-MAD, with D3's dispersion, relaxed 32 placings, and has a work of separation of 3.37 J/m² for this one", "HfN ends, before relaxing and in one cell of its face, in HfN, HfN at 2.3 Å", "the potential has no spin, and was given Ni in place of Co", "in the search, ferromagnetic Co kept its bulk's structure throughout"], "other_endings": [], "bonding": "shortest distance across 2.13 Å (Co–N, the film's atom first); contacts within 1.17 times their covalent radii and 0.7 Å of both atoms' shortest: Co–N 7.9 per nm² at 2.13–2.14 Å, Co–Hf 25.5 per nm² at 2.54–3.46 Å", "structure": {"cell_A": [[3.192, 6.384, 0.0], [-6.384, 3.192, 0.0], [0.0, 0.0, 38.4]], "symbols": "Hf N Hf N Hf N Hf N Hf N Hf N Hf N Hf N Hf N Hf N Hf N Hf N Hf N Hf N Hf N Hf N Hf N Hf N Hf N Hf N Hf N Hf N Hf N Hf N Hf N Hf N Hf N Hf N Hf N Hf N Co Co Co Co Co Co Co Co Co Co Co Co Co Co Co Co Co Co Co Co Co Co Co Co Co Co Co Co Co Co Co Co Co Co Co Co Co Co Co Co Co Co Co Co Co Co Co Co Co Co Co Co Co Co Co Co", "substrate_atoms": 60, "positions_from_the_learned_potential_A": [[-1.59, 4.79, 7.32], [-3.19, 3.19, 7.12], [-3.19, 3.19, 9.48], [-1.59, 4.79, 9.46], [-1.6, 4.79, 11.74], [-3.19, 3.19, 11.74], [-3.19, 3.2, 13.98], [-1.6, 4.79, 14.0], [-1.6, 4.8, 16.27], [-3.19, 3.2, 16.31], [-3.14, 3.24, 18.75], [-1.59, 4.8, 18.43], [-1.59, 7.98, 7.32], [-3.19, 6.38, 7.12], [-3.19, 6.38, 9.48], [-1.59, 7.98, 9.46], [-1.6, 7.98, 11.74], [-3.19, 6.38, 11.74], [-3.2, 6.38, 13.98], [-1.59, 7.98, 13.99], [-1.61, 7.98, 16.27], [-3.19, 6.38, 16.32], [-3.2, 6.39, 18.88], [-1.61, 7.99, 18.42], [-4.78, 4.79, 7.32], [-6.38, 3.19, 7.12], [-6.38, 3.19, 9.48], [-4.78, 4.79, 9.46], [-4.79, 4.79, 11.74], [0.0, 0.0, 11.74], [-3.19, 9.57, 13.98], [-4.79, 4.79, 14.0], [-4.78, 4.79, 16.27], [-3.19, 9.57, 16.31], [3.15, 6.34, 18.76], [-4.78, 4.77, 18.44], [1.6, 4.79, 7.32], [0.01, 3.19, 7.12], [0.0, 3.19, 9.48], [1.6, 4.79, 9.46], [1.6, 4.79, 11.74], [-0.0, 3.19, 11.74], [0.0, 3.19, 13.98], [1.6, 4.79, 14.0], [1.59, 4.77, 16.27], [0.0, 3.19, 16.31], [0.04, 3.14, 18.76], [1.58, 4.78, 18.43], [-1.59, 1.6, 7.32], [0.01, 6.38, 7.12], [0.0, 6.38, 9.48], [-1.59, 1.6, 9.46], [-1.6, 1.6, 11.74], [-0.0, 6.38, 11.74], [-0.0, 6.38, 13.98], [-1.6, 1.6, 13.98], [-1.6, 1.6, 16.25], [-0.0, 6.38, 16.31], [-0.05, 6.43, 18.75], [-1.6, 1.6, 18.35], [0.72, 6.4, 31.28], [2.31, 5.6, 29.56], [0.72, 6.4, 27.85], [2.31, 5.6, 26.13], [0.72, 6.4, 24.42], [2.31, 5.6, 22.7], [0.72, 6.4, 20.99], [-0.88, 3.21, 31.28], [0.72, 2.41, 29.56], [-0.88, 3.21, 27.85], [0.72, 2.41, 26.13], [-0.88, 3.21, 24.42], [0.72, 2.41, 22.7], [-0.88, 3.21, 20.99], [1.52, 4.01, 31.28], [-3.27, 6.4, 29.56], [1.52, 4.01, 27.85], [-3.27, 6.4, 26.13], [1.52, 4.01, 24.42], [-3.27, 6.4, 22.7], [1.52, 4.01, 20.99], [-2.47, 8.0, 31.28], [-0.88, 7.2, 29.56], [-2.47, 8.0, 27.85], [-0.88, 7.2, 26.13], [-2.47, 8.0, 24.42], [-0.88, 7.2, 22.7], [-2.47, 8.0, 20.99], [-0.08, 0.81, 31.28], [-4.87, 3.21, 29.56], [-0.08, 0.81, 27.85], [-4.87, 3.21, 26.13], [-0.08, 0.81, 24.42], [-4.87, 3.21, 22.7], [-0.08, 0.81, 20.99], [-4.07, 4.8, 31.28], [-2.47, 4.01, 29.56], [-4.07, 4.8, 27.85], [-2.47, 4.01, 26.13], [-4.07, 4.8, 24.42], [-2.47, 4.01, 22.7], [-4.07, 4.8, 20.99], [-1.68, 5.6, 31.28], [-0.08, 4.8, 29.56], [-1.68, 5.6, 27.85], [-0.08, 4.8, 26.13], [-1.68, 5.6, 24.42], [-0.08, 4.8, 22.7], [-1.68, 5.6, 20.99], [-3.27, 2.41, 31.28], [-1.68, 1.61, 29.56], [-3.27, 2.41, 27.85], [-1.68, 1.61, 26.13], [-3.27, 2.41, 24.42], [-1.68, 1.61, 22.7], [-3.27, 2.41, 20.99]], "relaxed_positions_A": [[-1.59, 4.79, 7.32], [-3.19, 3.19, 7.12], [-3.19, 3.19, 9.48], [-1.59, 4.79, 9.46], [-1.6, 4.79, 11.74], [-3.19, 3.19, 11.74], [-3.2, 3.19, 14.03], [-1.6, 4.79, 13.99], [-1.61, 4.79, 16.28], [-3.21, 3.2, 16.35], [-3.17, 3.19, 18.69], [-1.6, 4.81, 18.48], [-1.59, 7.98, 7.32], [-3.19, 6.38, 7.12], [-3.19, 6.38, 9.48], [-1.59, 7.98, 9.46], [-1.6, 7.98, 11.74], [-3.19, 6.38, 11.74], [-3.2, 6.39, 14.04], [-1.6, 7.98, 13.99], [-1.61, 7.99, 16.28], [-3.21, 6.39, 16.36], [-3.21, 6.39, 18.68], [-1.63, 8.0, 18.48], [-4.78, 4.79, 7.32], [-6.38, 3.19, 7.12], [-6.38, 3.19, 9.48], [-4.78, 4.79, 9.46], [-4.79, 4.79, 11.74], [0.0, 0.0, 11.74], [-3.2, 9.58, 14.03], [-4.79, 4.79, 13.99], [-4.8, 4.79, 16.28], [-3.21, 9.58, 16.35], [3.14, 6.39, 18.68], [-4.79, 4.77, 18.48], [1.6, 4.79, 7.32], [0.01, 3.19, 7.12], [0.0, 3.19, 9.48], [1.6, 4.79, 9.46], [1.6, 4.79, 11.74], [0.0, 3.19, 11.74], [-0.01, 3.19, 14.03], [1.59, 4.79, 13.99], [1.58, 4.79, 16.28], [-0.01, 3.2, 16.35], [-0.02, 3.16, 18.68], [1.56, 4.77, 18.48], [-1.59, 1.6, 7.32], [0.01, 6.38, 7.12], [0.0, 6.38, 9.48], [-1.59, 1.6, 9.46], [-1.6, 1.6, 11.74], [0.0, 6.38, 11.74], [-0.01, 6.39, 14.03], [-1.6, 1.6, 13.95], [-1.61, 1.6, 16.24], [-0.02, 6.39, 16.35], [-0.02, 6.43, 18.69], [-1.61, 1.6, 18.35], [0.74, 6.4, 31.16], [2.34, 5.6, 29.44], [0.74, 6.4, 27.73], [2.34, 5.6, 26.02], [0.72, 6.36, 24.3], [2.4, 5.45, 22.64], [0.61, 6.58, 21.14], [-0.85, 3.2, 31.16], [0.74, 2.41, 29.44], [-0.85, 3.2, 27.73], [0.74, 2.41, 26.02], [-0.83, 3.24, 24.3], [0.89, 2.46, 22.63], [-0.71, 3.01, 21.13], [1.54, 4.0, 31.16], [-3.25, 6.4, 29.44], [1.54, 4.0, 27.73], [-3.25, 6.4, 26.02], [1.56, 3.99, 24.31], [-3.24, 6.4, 22.15], [1.54, 4.43, 20.58], [-2.45, 7.99, 31.16], [-0.85, 7.19, 29.44], [-2.45, 7.99, 27.73], [-0.85, 7.19, 26.02], [-2.46, 7.98, 24.32], [-0.99, 7.14, 22.64], [-2.01, 8.01, 20.58], [-0.05, 0.81, 31.16], [-4.84, 3.2, 29.44], [-0.05, 0.81, 27.73], [-4.84, 3.2, 26.02], [-0.01, 0.79, 24.3], [-4.84, 3.2, 22.59], [-0.24, 0.67, 21.13], [-4.04, 4.8, 31.16], [-2.45, 4.0, 29.44], [-4.04, 4.8, 27.73], [-2.45, 4.0, 26.02], [-4.04, 4.81, 24.31], [-2.5, 4.15, 22.63], [-4.46, 4.77, 20.58], [-1.65, 5.6, 31.16], [-0.05, 4.8, 29.44], [-1.65, 5.6, 27.73], [-0.05, 4.8, 26.02], [-1.66, 5.61, 24.32], [-0.05, 4.79, 22.59], [-1.61, 5.17, 20.59], [-3.25, 2.41, 31.16], [-1.65, 1.61, 29.44], [-3.25, 2.41, 27.73], [-1.65, 1.61, 26.02], [-3.28, 2.43, 24.3], [-1.64, 1.61, 22.81], [-3.05, 2.54, 21.14]], "largest_force_eV_per_A": 0.047}, "run_times": ["structure search with the learned potential PET-MAD and D3 (116 atoms): 88 s on 16 vCPUs (Intel Xeon).", "r²SCAN+rVV10 relaxation of a slab in our DFT code, 3 runs (56 to 116 atoms): 53 to 2,547 s each on 16 vCPUs (AMD EPYC).", "r²SCAN+rVV10 single point of a slab in our DFT code (116 atoms): 892 s on 60 vCPUs (Intel Xeon).", "r²SCAN+rVV10 single point of a slab in our DFT code, 2 runs (56 to 60 atoms): 27 to 111 s each on 16 vCPUs (AMD EPYC)."]}